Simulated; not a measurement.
{"formula": "Rb5PdAs2", "space_group": "P6_3/mmc", "property": "plasma frequency and Fermi velocity", "method": {"name": "r²SCAN+rVV10", "program": "The DFT code and BoltzTraP2 26.3.1", "known_error": "In our tests on 28 metals, its plasma frequencies missed the measured ones by 13% in the median and were mostly too high, most of all in the magnets Fe and FeSn, at 1.7 and 2.6 times the measured."}, "notes": ["BoltzTraP2 interpolated the bands from 208 irreducible k-points. The sums over the Fermi surface are at 300 K, without spin–orbit coupling. The plasma frequency is Drude's, unscreened. All electrons are taken to have one mean free path λ, which isn't calculated. Correlations that make electrons heavier are left out.", "These are the figures of the magnetic order that is given, and can change much with that order.", "The remaining notes are on the crystal's structure and ground state.", "r²SCAN+rVV10 can give a metal moments that are too large, or that the real one lacks, and can choose the wrong order."], "caution": "Some of these results are doubtful; see the notes after them.", "structure": {"cell": {"a": 5.881, "c": 19.706}, "sites": [["Rb", "2c", "1/3", "2/3", 0.25], ["Rb", "4e", 0, 0, 0.1544], ["Rb", "4f", "1/3", "2/3", 0.0502], ["Pd", "2d", "1/3", "2/3", 0.75], ["As", "4f", "1/3", "2/3", 0.6268]], "relaxed_in": "r²SCAN+rVV10", "starting_structure": "a calculated one, made by putting other elements into a structure from the Materials Project or the Crystallography Open Database and relaxing it with the learned potential PET-OMat"}, "values": {"plasma_frequency_eV": 0.48, "rms_fermi_velocity_1e5_m_per_s": 1.2, "resistivity_times_mean_free_path_1e-16_ohm_m2": 267, "lowest_plasma_frequency_eV": 0.18, "highest_plasma_frequency_eV": 0.58, "resistivity_times_mean_free_path_along_best_axis_1e-16_ohm_m2": 188, "resistivity_times_mean_free_path_along_worst_axis_1e-16_ohm_m2": null}, "ground_state": {"method": "r²SCAN+rVV10", "program": "dft", "energy_above_hull_meV_per_atom": 6, "magnetic_order": "antiferromagnetic", "kind_of_order_is_decided_in_this_method": false}, "notes_on_the_results": {"notes": ["The plasma frequency is 0.58 eV in the ab plane and 0.18 along c, with a root mean square of 0.48. On their own k-mesh, these sums have 0.23 states per eV and atom at the Fermi level.", "The resistivity times λ is 188 × 10⁻¹⁶ Ω m² in the ab plane and 1700 along c, with a harmonic mean of 267. A product of over 999 isn't given as a value, since it is only rough, and the k-mesh's noise can make it far too low.", "A plasma frequency under 0.2 eV may be mostly the k-mesh's noise.", "In this method it has few carriers, whose number rests on a slight overlap of the bands, so these figures are only rough.", "The remaining notes are on the crystal's structure and ground state.", "The magnetic order is undecided, since the lowest states are too close to rank with confidence."]}, "run_times": {"this_property": ["r²SCAN+rVV10 single point with band energies, 7 runs (16 atoms, 243 k-points, spin-polarised): from 54 s (bands at 20 k-points) to 5.4 min (bands at 320 k-points) on 16 vCPUs (Intel Xeon), summing to 21 min.", "BoltzTraP2, band interpolation and Boltzmann transport, 4 runs (16 atoms, 10 bands): from 3 s (20 irreducible k-points) to 4 s (208 irreducible k-points) on 4 vCPUs (AMD EPYC), summing to 14 s.", "Together these used 5.7 vCPU-hours."]}}